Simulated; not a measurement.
{"formula": "Mg9Ag11Al4", "space_group": "Cmmm", "property": "plasma frequency and Fermi velocity", "method": {"name": "r²SCAN", "program": "The DFT code and BoltzTraP2 26.3.1", "known_error": "In our tests on 28 metals, its plasma frequencies missed the measured ones by 13% in the median and were mostly too high, most of all in the magnets Fe and FeSn, at 1.7 and 2.6 times the measured."}, "notes": ["BoltzTraP2 interpolated the bands from 11264 irreducible k-points. The sums over the Fermi surface are at 300 K, without spin–orbit coupling. The plasma frequency is Drude's, unscreened. All electrons are taken to have one mean free path λ, which isn't calculated. Correlations that make electrons heavier are left out."], "structure": {"cell": {"a": 13.613, "b": 20.669, "c": 3.045}, "sites": [["Mg", "2a", 0, 0, 0], ["Mg", "8p", 0.1117, 0.2356, 0], ["Mg", "8p", 0.1224, 0.4187, 0], ["Ag", "2c", 0.5, 0, 0.5], ["Ag", "4h", 0.2286, 0, 0.5], ["Ag", "4j", 0, 0.1253, 0.5], ["Ag", "4j", 0, 0.3295, 0.5], ["Ag", "8q", 0.2269, 0.322, 0.5], ["Al", "8p", 0.161, 0.0987, 0]], "relaxed_in": "r²SCAN", "starting_structure": "a calculated one from the Alexandria database"}, "values": {"plasma_frequency_eV": 5.01, "rms_fermi_velocity_1e5_m_per_s": 8.0, "resistivity_times_mean_free_path_1e-16_ohm_m2": 16.8, "lowest_plasma_frequency_eV": 4.63, "highest_plasma_frequency_eV": 5.3, "resistivity_times_mean_free_path_along_best_axis_1e-16_ohm_m2": 14.1, "resistivity_times_mean_free_path_along_worst_axis_1e-16_ohm_m2": 20.1}, "ground_state": {"method": "r²SCAN", "program": "dft", "energy_above_hull_meV_per_atom": 52, "magnetic_order": "none"}, "notes_on_the_results": {"notes": ["The plasma frequency is 5.30 eV along c, 5.08 along b and 4.63 along a, with a root mean square of 5.01. On their own k-mesh, these sums have 0.27 states per eV and atom at the Fermi level.", "The resistivity times λ is 14.1 × 10⁻¹⁶ Ω m² along c, 17.1 along b and 20.1 along a, with a harmonic mean of 16.8."]}, "run_times": {"this_property": ["r²SCAN single point with band energies, 42 runs (24 atoms, 126 k-points): from 24 s (bands at 42 k-points) to 2.7 min (bands at 563 k-points) on 16 vCPUs (Intel Xeon), summing to 60 min.", "BoltzTraP2, band interpolation and Boltzmann transport, 5 runs (24 atoms): from 5 s (9 bands, 42 irreducible k-points) to 16 s (10 bands, 1,518 irreducible k-points) on 4 vCPUs (AMD EPYC), summing to 42 s.", "BoltzTraP2, band interpolation and Boltzmann transport, 2 runs (24 atoms, 10 bands): 53 s (4,300 irreducible k-points) and 7.6 min (11,264 irreducible k-points) on 32 vCPUs.", "Together these used 21 vCPU-hours."]}}